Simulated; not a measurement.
{"formula": "C22H24CuN6O10", "space_group": "P-1", "property": "magnetic ordering temperature, exchange couplings and magnons", "method": {"name": "r²SCAN+rVV10 fit to collinear orders' energies, with a classical Monte Carlo", "program": "The DFT code and UppASD 6.0.2", "known_error": "Our tests had too few crystals with such spins to give its error."}, "notes": ["These values belong to the calculated collinear order, which may well not be the real one, and another order would have others.", "The couplings are from the energies of collinear orders, with the relaxed crystal held. 12 runs were made, in cells of up to 126 atoms. The k-meshes have 12 points.", "This fit gave KCuF₃ five times its measured temperature, so with spins on Cu its temperatures may be far too high.", "The model leaves out anisotropy, which can hold a collinear order against a small gain.", "The Curie–Weiss temperature is much rougher than an ordering temperature, and can have the wrong sign where couplings compete.", "A coupling's neighbours are the number of such pairs that an atom of its first site has, on average.", "With the same couplings, quantum spins S would have mean-field and Curie–Weiss temperatures (S + 1)/S times as large as these classical ones.", "The remaining notes are on the crystal's structure and ground state.", "r²SCAN binds monovalent Cu in oxides too weakly against divalent Cu and the metal, by about 0.1 eV for each Cu atom in our test against measurement. So it makes Cu₂O unstable against CuO and Cu, though the real one is stable.", "Without a U, the gap in r²SCAN+rVV10 of a compound with moments on an open d shell can be several times too narrow.", "r²SCAN+rVV10 can choose the wrong magnetic order, or give one to a crystal that really has none."], "caution": "Some of these results are doubtful; see the notes after them.", "values": {"curie_temperature_K": null, "mean_field_temperature_K": null, "curie_weiss_temperature_K": -0.24, "model_keeps_the_order": false, "magnon_bandwidth_meV": null, "mean_spins_with_what_they_induce_μB": {"Cu": 1.0}, "chief_couplings": [{"pair": "Cu–Cu", "distance_Å": 6.94, "neighbours": 2, "J_meV": 0.0}, {"pair": "Cu–Cu", "distance_Å": 8.11, "neighbours": 2, "J_meV": -0.04}]}, "structure": {"cell": {"a": 6.942, "b": 8.11, "c": 10.797, "alpha": 90.95, "beta": 94.06, "gamma": 103.02}, "sites": [["N", "2i", 0.0167, 0.3498, 0.2904], ["N", "2i", 0.1834, 0.8667, 0.0694], ["N", "2i", 0.206, 0.5667, 0.3874], ["H", "2i", 0.0364, 0.7723, 0.7483], ["H", "2i", 0.027, 0.634, 1.0034], ["H", "2i", 0.0779, 0.8285, 0.4803], ["H", "2i", 0.0395, 0.8702, 0.3214], ["H", "2i", 0.162, 0.2295, 0.5962], ["H", "2i", 0.2454, 0.5554, 0.7389], ["H", "2i", 0.3133, 0.3417, 0.3571], ["H", "2i", 0.3007, 0.4874, 0.0739], ["H", "2i", 0.3289, 0.6467, 0.4362], ["H", "2i", 0.4302, 0.1318, 0.5438], ["H", "2i", 0.3918, 0.3375, 0.8178], ["H", "2i", 0.4526, 0.8416, 0.5741], ["Cu", "1a", 0, 0, 0], ["C", "2i", -0.0055, 0.7785, 0.393], ["C", "2i", 0.0275, 0.6097, 0.3591], ["C", "2i", 0.0927, 0.5291, 0.7021], ["C", "2i", 0.1651, 0.7009, 0.0517], ["C", "2i", 0.1968, 0.4097, 0.345], ["C", "2i", 0.3164, 0.6224, 0.0902], ["C", "2i", 0.3126, 0.0033, 0.7552], ["C", "2i", 0.3493, 0.9631, 0.1269], ["C", "2i", 0.3553, 0.1505, 0.1293], ["C", "2i", 0.4873, 0.7202, 0.1515], ["C", "2i", 0.5048, 0.8933, 0.1728], ["O", "2i", 0.158, 0.9594, 0.811], ["O", "2i", 0.2061, 0.1911, 0.0707], ["O", "2i", 0.3245, 0.9767, 0.6412], ["O", "2i", 0.4879, 0.2194, 0.4865], ["O", "2i", 0.4981, 0.2508, 0.183]], "relaxed_in": "r²SCAN+rVV10", "starting_structure": "a measured one from the Crystallography Open Database"}, "ground_state": {"method": "r²SCAN+rVV10", "program": "dft", "energy_above_hull_meV_per_atom": 180, "magnetic_order": "ferromagnetic", "kind_of_order_is_decided_in_this_method": false}, "notes_on_the_results": {"notes": ["They are fitted to E = −Σ J e·e over pairs of unit vectors, so a positive J favours parallel spins. There are 3 couplings, out to 10.8 Å, which take in those of longer bonds. Of the couplings, 1 is too small to tell from none, and taken as none. The fit misses the energies by 0.00 meV per spin, where those energies span 0.08 meV per spin. One of the orders lies 0.07 meV per spin below the calculated order.", "All of one atom's couplings add up to: Cu −0.06 meV.", "Cooled in UppASD, the model ends in a spiral or canted state, 0.07 meV per spin below this order. In that state the Cu–Cu pairs at 8.11 Å that are parallel in this order have a mean cosine of −1.00.", "In a classical Monte Carlo (UppASD) the cooled state orders at 0.08 K, against 0.30 K in mean field. Since that state isn't the collinear order that was calculated, neither of its temperatures is given as a value. In one direction its order has next to no stiffness, since its layers or chains are hardly coupled or since couplings cancel, and a lone layer or chain of such spins never quite orders. So the Monte Carlo's figure is only an estimate: the temperature at which the order spreads across the finite sample that was simulated, or across one of its layers. Whether and where the real crystal orders would depend on its anisotropy and on quantum fluctuations, which are left out.", "The remaining notes are on the crystal's structure and ground state.", "The magnetic order is undecided, since the lowest states are too close to rank with confidence."]}, "run_times": {"this_property": ["r²SCAN+rVV10 single point, 12 runs (126 atoms, 12 k-points, spin-polarised): 29 to 37 s each on 16 vCPUs (AMD EPYC), summing to 6.7 min.", "UppASD, classical Heisenberg Monte Carlo temperature scan with the model's ground state (1 spin and 2 couplings per cell, supercells of some thousands of spins): 36 s on 16 vCPUs (Intel Xeon).", "Together these used 2.0 vCPU-hours."]}}